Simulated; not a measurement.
{"formula": "NiAlF5", "space_group": "Immm", "property": "Bader charges", "method": {"name": "r²SCAN+U (U = 2.4 eV on Ni), with Bader's analysis of the density", "program": "our DFT code", "known_error": "In our tests on over 100 crystals, our DFT code's and VASP's mean charges of an element differed by 0.01 e in the median, and by about 0.3 e at most, in perchlorates, where our DFT code's match a calculation with all the electrons."}, "notes": ["Sites are numbered by element in the order of the structure's list, and are given only where an element's atoms differ by 0.05 e or more.", "A Bader charge is not an oxidation state: in a salt it's usually smaller, and in an alloy it also counts how the atoms share the space.", "Our own script averages the atoms' charges, and gives any maximum of the density on a bond between two like atoms of a non-metal or metalloid to those atoms.", "The remaining notes are on the crystal's structure and ground state.", "In our tests on five chlorides and bromides, the gap in r²SCAN with a U was up to 1.5 eV too narrow. We have tested no fluoride, whose gap may be several eV too narrow.", "r²SCAN+U can choose the wrong magnetic order, or give one to a crystal that really has none."], "structure": {"cell": {"a": 3.498, "b": 6.135, "c": 7.398}, "sites": [["Ni", "2a", 0, 0, 0], ["Al", "2c", 0.5, 0.5, 0], ["F", "2d", 0.5, 0, 0.5], ["F", "4h", 0, 0.2984, 0.5], ["F", "4i", 0, 0, 0.259]], "relaxed_in": "r²SCAN+U (U = 2.4 eV on Ni)", "starting_structure": "a calculated one from the Materials Project"}, "values": {"mean_charges_e": {"Ni": 1.55, "Al": 2.65, "F": -0.84}, "charges_of_unlike_sites_e": {"F1": -0.89, "F2": -0.82, "F3": -0.83}, "mean_basin_volumes_Å3": {"Ni": 9.5, "Al": 2.9, "F": 13.4}}, "ground_state": {"method": "r²SCAN+U", "program": "our DFT code", "energy_above_hull_meV_per_atom": 67, "magnetic_order": "antiferromagnetic"}, "run_times": {"this_property": ["Our DFT code, r²SCAN+U single point with Bader charges (14 atoms, 288 k-points, spin-polarised): 19 s on 16 vCPUs (AMD EPYC)."]}}